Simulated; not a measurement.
{"formula": "Ba3Mg2Bi2Sb2", "space_group": "C2/m", "property": "electric field gradients and quadrupole couplings", "method": {"name": "r²SCAN+rVV10", "program": "dft", "known_error": "In our tests on 74 crystals, 83 quadrupole couplings of various elements lay typically 10% from the measured ones, and within 25% four times in five, though small ones can be far off."}, "notes": ["The gradients are for atoms at rest. Vzz is the tensor's principal value of largest size. A coupling is the size of eQVzz/h, for the isotope's tabulated quadrupole moment Q (Stone, IAEA, INDC(NDS)-0833, 2021, and for Bi arXiv:2503.19488). A site's number counts its element's sites in the structure's order. The gradients are calculated with harder PAW data than usual, which can change the gradients at elements other than Bi by about a tenth.", "Spin–orbit coupling is left out, which can move the gradients at and beside Bi and Sb. In our tests it moved some heavy elements' by next to nothing, and Bi's in Bi₂Se₃ by over half."], "caution": "Some of these results are doubtful; see the notes after them.", "structure": {"cell": {"a": 18.272, "b": 4.899, "c": 7.831, "beta": 112.54}, "sites": [["Ba", "2a", 0, 0, 0], ["Ba", "4i", 0.137, 0, 0.5761], ["Mg", "4i", 0.3238, 0, 0.0257], ["Bi", "4i", 0.2077, 0, 0.2009], ["Sb", "4i", 0.489, 0, 0.3099]], "relaxed_in": "r²SCAN+rVV10", "starting_structure": "a calculated one from the Open Quantum Materials Database"}, "values": {"sites": {"Ba1": {"Vzz_1e21_V_per_m2": 6.71, "asymmetry": 0.62, "isotope": "137Ba", "quadrupole_coupling_size_MHz": 38.3, "highest_NQR_line_MHz": 20.4}, "Ba2": {"Vzz_1e21_V_per_m2": 3.06, "asymmetry": 0.23, "isotope": "137Ba", "quadrupole_coupling_size_MHz": 17.4, "highest_NQR_line_MHz": 8.8}, "Mg": {"Vzz_1e21_V_per_m2": 0.44, "asymmetry": 0.95, "isotope": "25Mg", "quadrupole_coupling_size_MHz": 2.13, "highest_NQR_line_MHz": 0.567}, "Bi": {"Vzz_1e21_V_per_m2": -13.7, "asymmetry": 0.03, "Vzz_axis": "at 44° to its shortest bond (to Mg)", "isotope": "209Bi", "quadrupole_coupling_size_MHz": 140, "highest_NQR_line_MHz": 23.3}, "Sb": {"Vzz_1e21_V_per_m2": 43.8, "asymmetry": 0.27, "isotope": "121Sb", "quadrupole_coupling_size_MHz": 575, "highest_NQR_line_MHz": 170}}}, "ground_state": {"method": "r²SCAN+rVV10", "program": "dft", "energy_above_hull_meV_per_atom": 29, "magnetic_order": "none"}, "notes_on_the_results": {"notes": ["By Löwdin's projections, Bi's p orbital along the axis of Vzz holds 1.45 electrons, and the two across it 1.46 each on average. These counts move charge from anions to cations, so they compare only between sites with like neighbours, and to about 0.03 electron. In our tests an imbalance of under 0.2 electron followed the gradient poorly.", "At Ba1, Ba2, Mg and Sb, a coarser mesh of k-points may change the gradient by up to a quarter, or by 0.04 × 10²¹ V/m² where it is small.", "Where the asymmetry is near 1, Vzz's sign and axis say little.", "The remaining notes are on the crystal's structure and ground state.", "The ground state's bands, in r²SCAN+rVV10, touch or overlap only slightly, and that functional can close a real gap.", "Spin–orbit coupling takes the ground state's density of states at the Fermi level from 0.09 to 0.15 per eV per atom."]}, "run_times": {"this_property": ["r²SCAN+rVV10 single point with electric field gradients, 2 runs (9 atoms, 800 eV cutoff): 64 s (648 k-points) and 1.8 min (1,296 k-points) on 16 vCPUs (AMD EPYC).", "r²SCAN+rVV10 single point (9 atoms, 300 k-points): 17 s on 16 vCPUs (AMD EPYC).", "Together these used 51 vCPU-minutes."]}}